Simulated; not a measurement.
{"formula": "Ba2GeSbSe5", "space_group": "Cmc2_1", "property": "Bader charges", "method": {"name": "r²SCAN+rVV10, with Bader's analysis of the density", "program": "our DFT code", "known_error": "In our tests on over 100 crystals, our DFT code's and VASP's mean charges of an element differed by 0.01 e in the median, and by about 0.3 e at most, in perchlorates, where our DFT code's match a calculation with all the electrons."}, "notes": ["Sites are numbered by element in the order of the structure's list, and are given only where an element's atoms differ by 0.05 e or more.", "A Bader charge is not an oxidation state: in a salt it's usually smaller, and in an alloy it also counts how the atoms share the space.", "Our own script averages the atoms' charges, and gives any maximum of the density on a bond between two like atoms of a non-metal or metalloid to those atoms.", "Electrons between the atoms, as in an electride, count as an atom's unless the density has a maximum there.", "The values leave out spin–orbit coupling."], "structure": {"cell": {"a": 4.519, "b": 18.369, "c": 12.789}, "sites": [["Ba", "4a", 0, 0.1155, 0], ["Ba", "4a", 0, 0.126, 0.3663], ["Ge", "4a", 0, 0.4493, 0.2573], ["Sb", "4a", 0, 0.2066, 0.6594], ["Se", "4a", 0, 0.0282, 0.6827], ["Se", "4a", 0, 0.292, 0.0196], ["Se", "4a", 0, 0.3194, 0.3152], ["Se", "4a", 0, 0.3474, 0.6823], ["Se", "4a", 0, 0.4956, 0.9276]], "relaxed_in": "r²SCAN+rVV10", "starting_structure": "a calculated one from the Alexandria database"}, "values": {"mean_charges_e": {"Ba": 1.46, "Ge": 0.79, "Sb": 1.0, "Se": -0.94}, "charges_of_unlike_sites_e": {"Se1": -0.74, "Se2": -0.99, "Se3": -0.89, "Se4": -1.06, "Se5": -1.03}, "mean_basin_volumes_Å3": {"Ba": 27.0, "Ge": 17.9, "Sb": 24.0, "Se": 33.9}}, "ground_state": {"method": "r²SCAN+rVV10", "program": "our DFT code", "energy_above_hull_meV_per_atom": 36, "magnetic_order": "none"}, "run_times": {"this_property": ["Our DFT code, r²SCAN+rVV10 single point with Bader charges (18 atoms, 180 k-points): 34 s on 16 vCPUs (AMD EPYC)."]}}